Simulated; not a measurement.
{"formula": "Mg3PtIn3", "space_group": "P6_3/mmc", "property": "Bader charges", "method": {"name": "r²SCAN, with Bader's analysis of the density", "program": "our DFT code", "known_error": "In our tests on over 100 crystals, our DFT code's and VASP's mean charges of an element differed by 0.01 e in the median, and by about 0.3 e at most, in perchlorates, where our DFT code's match a calculation with all the electrons."}, "notes": ["A Bader charge is not an oxidation state: in a salt it's usually smaller, and in an alloy it also counts how the atoms share the space.", "Our own script averages the atoms' charges, and gives any maximum of the density on a bond between two like atoms of a non-metal or metalloid to those atoms.", "Electrons between the atoms, as in an electride, count as an atom's unless the density has a maximum there.", "The values leave out spin–orbit coupling."], "structure": {"cell": {"a": 8.758, "c": 4.456}, "sites": [["Mg", "6h", 0.557, 0.114, 0.25], ["Pt", "2c", "1/3", "2/3", 0.25], ["In", "6h", 0.1471, 0.2942, 0.25]], "relaxed_in": "r²SCAN", "starting_structure": "a calculated one from the Alexandria database"}, "values": {"mean_charges_e": {"Mg": 1.5, "Pt": -3.43, "In": -0.35}, "mean_basin_volumes_Å3": {"Mg": 6.9, "Pt": 40.7, "In": 28.8}}, "ground_state": {"method": "r²SCAN", "program": "our DFT code", "energy_above_hull_meV_per_atom": 76, "magnetic_order": "none"}, "run_times": {"this_property": ["Our DFT code, r²SCAN single point with Bader charges (14 atoms, 396 k-points): 37 s on 4 vCPUs (AMD EPYC)."]}}